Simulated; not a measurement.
{"step": "Ni(tmeda)Cl2* → Ni(CH3N(CH3)CH2CHN(CH3)CH3)Cl2* + H*", "abbreviations": {"tmeda": "tetramethylethylenediamine, C6H16N2"}, "face": "NiAl(100)", "about": "Part of a network of reactions for the thermal atomic layer deposition of NiAl on itself. The slab was cut from the crystal at rev-vdW-DF2's lattice (a = 2.881 Å), and is 8.6 Å thick, with its lowest 57% of atoms held and Al outermost. In rev-vdW-DF2 its surface energy is 26% above that of the lowest face that was tried, (110), at chemical potentials midway between those of the film's equilibria with its two neighbouring solids. In rev-vdW-DF2's tests of this slab with Cl, CO and an adatom, a finer k-mesh than the energies' moved an energy of adsorption by up to 0.02 eV (1.4%), a wider cell (where the site was the same) by 0.007 eV (0.4%), and more held layers by 0.03 eV (1.9%), where the percentages are of those energies' mean size.", "method": "Plane-wave PAW DFT in our DFT code. rev-vdW-DF2 made the structures and vibrations, from starts that learned potentials proposed, and r²SCAN+rVV10, optB88-vdW and RPBE are single points on those structures. optB88-vdW is close kin to rev-vdW-DF2, so their agreement shows little, and RPBE has no dispersion, so it binds large fragments too weakly. A star marks what is adsorbed. Each fragment is alone in its cell on a clean face, where a film that grows is crowded and rough. Energies are electronic, with no zero-point energy unless they say so. The slab is Al72Ni54, with its lowest 72 atoms held, in a cell of 1.49 nm² by 30 Å, with a dipole correction. Its k-mesh is 2×2 shifted for structures and 3×3 shifted for energies, which are extrapolated from a Gaussian smearing of 0.2 eV. Each energy had a search for lower electronic states. rev-vdW-DF2's also tested for a magnet, and the other methods have spin only where it found one. Wavenumbers are with the slab held still, so by the reduced mass the stretch of a bond to one of its atoms is too low, by up to about half where that atom is much the lighter. Reactants and products are each at their lowest found, and apart, from runs that aren't among those timed here. For a metal complex that any cycle doses, a whole silane, H2, O2, O3 and N2O, that is only among the forms in which it lands from the gas. Free molecules and solids were relaxed in rev-vdW-DF2 too, in cells and meshes of their own, and each method has one cutoff for them and the slab. Atoms count as bonded within 1.22 times the sum of their covalent radii plus 0.1 Å, and hollows of different stacking aren't told apart.", "search": "The learned potential PET-MAD began 36 scans and 80 guesses with the bonds half made, and refined the lowest. Another learned potential climbed from 32 copies of the lowest tops. A second search began from a low pose of Ni(tmeda)Cl2* that DFT had relaxed. DFT tried 6 of the lowest paths, and a lower one may exist. Moves between sites and conformers are taken to be faster than the step. One calculator jumped between all these structures, which is the likely cause of any warning on its trajectory's energy.", "known_errors": ["Against 15 barriers of small molecules on Ru, Rh, Ir and NiAl, derived from measurements (three are those of functionals that match molecular beams, one of them RPBE), the mean absolute error was 0.41 eV (46% of the mean size) in rev-vdW-DF2, 0.50 (55%) in r²SCAN+rVV10, 0.35 (39%) in optB88-vdW and 0.16 (18%) in RPBE. On average rev-vdW-DF2 put the 7 from the gas 0.56 eV (77%) too low, the 5 splittings on the surface 0.29 eV (31%) too low and the 3 recombinations 0.28 eV (22%) too high. In rev-vdW-DF2, 29 differences between them of over 0.2 eV (0.87 on average) were 58% off, and 86% had the right sign. So rev-vdW-DF2 missed our pass mark (0.2 eV and 25%, with differences under 50% off and 85% right in sign). RPBE met it. Trends between faces are barely tested. No measured case had a halogen, a precursor or a large ligand, or was on Mo or a silicide.", "In all 26 whole reactions that were checked against tabulated enthalpies (of metal halides, carbonyls and RuO₄), all four methods put the way from the gaseous precursor to the film too far uphill, by a mean 1.6 to 1.9 eV a molecule (47% to 57% of the mean size). Their spread doesn't show this error, and how it's shared among the steps is unknown.", "A random 162 steps were searched again on PET-MAD alone, about three times as hard and from another seed. In rev-vdW-DF2 its top was over 0.1 eV lower (about 14% of a typical barrier) in 24, and that much higher in 11. Only 10 of the lower ones were converged saddles that lead to the products, and those were at most 0.5 eV lower.", "As a test of the program alone, VASP made r²SCAN+rVV10 single points on the same structures for 1099 steps of smaller fragments without spin. Its barriers differed from our DFT code's by a mean 0.004 eV (0.6% of their mean size), and by at most 0.03."], "outcome": "The top is a saddle that was converged on DFT's forces, with a negative curvature along its mode. DFT relaxations from its two sides gave the structures before and after it. Those could stop at 0.05 eV/Å, so either may be a shelf and no true minimum.", "top_above_the_reactants_eV": {"rev-vdW-DF2": 1.49, "r²SCAN+rVV10": 1.66, "optB88-vdW": 1.47, "RPBE": 1.21, "range": "0.45 eV, 31% of their mean size (0.19 eV without RPBE)"}, "top_above_the_free_molecule_eV": {"rev-vdW-DF2": -3.72, "r²SCAN+rVV10": -3.19, "optB88-vdW": -3.85, "RPBE": -2.09, "range": "1.76 eV, 55% of their mean size (0.66 eV without RPBE)", "signs": "agree"}, "reaction_energy_eV": {"rev-vdW-DF2": -0.35, "r²SCAN+rVV10": -0.36, "optB88-vdW": -0.4, "RPBE": -0.16, "range": "0.24 eV, 76% of their mean size (0.05 eV without RPBE)", "signs": "agree"}, "rates": {"about": "By transition-state theory, at kT/h over the highest in free energy of the top and the two sides, with no tunnelling, diffusion or count of equivalent paths. Where two fragments meet, a constant is per site, and is to be multiplied by both coverages. The adsorbate's atoms vibrate harmonically on a rigid slab, with imaginary modes and those under 50 cm⁻¹ raised to that, which understates the entropy of what is loosely bound.", "°C": [200, 300, 400], "forward": {"rev-vdW-DF2_zero_point_change_to_the_top_eV": -0.24, "rev-vdW-DF2_prefactor_over_the_top_at_300_°C_per_s": "1.4e+14", "log10_rate_constant_per_s": {"rev-vdW-DF2": [0.7, 3.2, 4.9], "r²SCAN+rVV10": [-1.1, 1.7, 3.7], "optB88-vdW": [0.9, 3.4, 5.1], "RPBE": [3.6, 5.6, 7.0], "range": [4.7, 3.9, 3.3], "range_without_RPBE": [2.0, 1.7, 1.4]}}, "backward": {"rev-vdW-DF2_zero_point_change_to_the_top_eV": -0.08, "rev-vdW-DF2_prefactor_over_the_top_at_300_°C_per_s": "2.3e+14", "log10_rate_constant_per_s": {"rev-vdW-DF2": [-4.4, -1.1, 1.3], "r²SCAN+rVV10": [-6.3, -2.6, 0.0], "optB88-vdW": [-4.8, -1.3, 1.1], "RPBE": [0.5, 3.0, 4.8], "range": [6.8, 5.6, 4.8], "range_without_RPBE": [1.9, 1.5, 1.3]}}, "from_the_gas": {"about": "Of an ideal gas that is trapped at every collision, and then either leaves or takes this step, on 15 sites a nm².", "collisions_per_site_and_s_at_10_Pa": [5200.0, 4700.0, 4300.0], "log10_chance_per_collision": {"rev-vdW-DF2": [0.0, 0.0, 0.0], "r²SCAN+rVV10": [0.0, 0.0, 0.0], "optB88-vdW": [0.0, 0.0, 0.0], "RPBE": [0.0, 0.0, 0.0], "range": [0.0, 0.0, 0.0], "range_without_RPBE": [0.0, 0.0, 0.0]}}}, "in_rev-vdW-DF2": {"apart": {"Ni(tmeda)Cl2*": "Ni to 4 Al; N to 1 Al; Cl to 1 Al (×2)", "Ni(CH3N(CH3)CH2CHN(CH3)CH3)Cl2*": "Ni to 4 Al and 1 Ni; N to 1 Al; C to 1 Al; Cl to 1 Al (×2)", "H*": "H to 1 Al"}, "along_the_path": {"before": {"eV_against_the_top_on_the_structures_mesh": -0.94, "parting_C14–H15_Å": 1.12, "bonded": "Ni to 4 Al; Cl to 1 Al (×2)"}, "top": {"eV_against_the_top_on_the_structures_mesh": 0.0, "parting_C14–H15_Å": 2.12, "bonded": "Ni to 4 Al and 1 Ni; H to 1 Al; Cl to 1 Al (×2)"}, "after": {"eV_against_the_top_on_the_structures_mesh": -1.21, "parting_C14–H15_Å": 3.56, "bonded": "Ni to 4 Al; C to 1 Al; H to 1 Al; Cl to 1 Al (×2)"}}, "at_the_top": {"bonds_to_the_slab_Å": {"Ni1–Al(s)": [2.36, 2.42, 2.6, 2.68], "Ni1–Ni(s)": [2.78], "H15–Al(s)": [1.64], "Cl26–Al(s)": [2.27], "Cl27–Al(s)": [2.27]}, "own_bonds_Å": {"Ni1–N6": 2.18, "C2–N6": 1.48, "N6–C7": 1.48, "N6–C11": 1.49, "C11–C14": 1.48, "C14–N17": 1.33, "N17–C18": 1.46, "N17–C22": 1.46, "Ni1–Cl26": 2.62, "Ni1–Cl27": 2.48}, "bader_charge_e": -2.46, "bader_charges_e": {"Ni1": -0.68, "C2": 0.29, "N6": -0.91, "C7": 0.28, "C11": 0.28, "C14": 0.5, "N17": -1.1, "C18": 0.33, "C22": 0.33, "Cl26": -0.8, "Cl27": -0.8}, "work_function_eV": {"clean": 4.24, "with_it": 2.99}, "d_band_centre_of_the_bonded_atoms_when_clean_eV": -1.96, "largest_move_of_a_slab_atom_Å": 0.13, "wavenumbers_cm-1": "77i 37 62 67 73 84 93 100 112 124 136 145 149 156 176 185 209 225 228 244 251 281 305 311 337 348 397 444 461 482 504 553 765 824 849 932 962 1001 1027 1061 1071 1083 1107 1119 1145 1154 1199 1216 1235 1320 1358 1366 1382 1386 1397 1412 1423 1424 1430 1430 1435 1443 1449 1451 1538 1608 2556 2854 2867 2869 2885 2892 2962 3005 3009 3023 3029 3055 3060 3064 3091", "structure_Å": "Ni1 0.00 0.00 1.46; C2 0.07 -0.40 4.49; H3 0.39 0.65 4.50; H4 -1.03 -0.41 4.49; H5 0.45 -0.90 5.40; N6 0.61 -1.05 3.28; C7 2.08 -0.92 3.33; H8 2.53 -1.47 2.49; H9 2.36 0.14 3.25; H10 2.47 -1.34 4.28; C11 0.31 -2.51 3.31; H12 0.92 -2.98 4.12; H13 0.70 -2.96 2.35; C14 -1.12 -2.84 3.51; H15 -1.88 -3.54 1.66; H16 -1.87 -2.08 3.29; N17 -1.54 -3.95 4.11; C18 -0.71 -5.14 4.21; H19 -0.74 -5.70 3.25; H20 0.34 -4.88 4.42; H21 -1.09 -5.79 5.01; C22 -2.97 -4.22 4.10; H23 -3.24 -4.75 3.16; H24 -3.24 -4.85 4.96; H25 -3.53 -3.28 4.14; Cl26 -2.47 0.11 2.30; Cl27 0.18 2.30 2.36; Ni(s) -0.16 0.32 -1.30; Al(s) 1.91 0.19 -0.01; Al(s) -2.18 0.21 0.06; Al(s) -0.06 -1.79 -0.07; Al(s) -0.10 2.31 0.11; Al(s) -2.14 -3.77 0.06"}}, "notes": ["Whatever has over nine atoms other than H is in a wider cell than the rest. Each energy is taken against its own cell's clean slab."], "doubts": ["Some of these results are doubtful; see the notes after them."], "notes_on_the_results": {"doubts": ["Each method takes the free molecule at its own lowest spin, with 0 unpaired electrons in rev-vdW-DF2, but 2 in r²SCAN+rVV10 and 2 in RPBE. On the surface they all began from rev-vdW-DF2's spin, so one that favours another may bind it too weakly, by up to several tenths of an eV.", "On PET-MAD the molecule broke as it landed in 37 of 112 tries, so it probably also has a faster way to split than this one."]}, "run_times": ["a search for a fragment's poses with the learned potential PET-MAD (153 atoms): 1,703 s on 16 vCPUs (AMD EPYC).", "a search for a step's saddles with the learned potential PET-MAD, 2 runs (153 atoms): 2,544 to 7,998 s each on 16 vCPUs (AMD EPYC).", "rev-vdW-DF2 search for a saddle and its ends in our DFT code, with the learned potential PET-MAD choosing the steps, 2 runs (153 atoms): 3,832 to 8,332 s each on 16 vCPUs (Intel Xeon).", "rev-vdW-DF2 relaxation of a slab in our DFT code (126 atoms): 69 s on 16 vCPUs (Intel Xeon).", "rev-vdW-DF2 single point on a slab in our DFT code, with a search for lower electronic states, 3 runs (126 to 153 atoms): 56 to 1,028 s each on 16 vCPUs (AMD EPYC, Intel Xeon).", "r²SCAN+rVV10 single point on a slab in our DFT code, with a search for lower electronic states, 2 runs (126 to 153 atoms): 351 to 611 s each on 16 vCPUs (AMD EPYC, Intel Xeon).", "optB88-vdW single point on a slab in our DFT code, with a search for lower electronic states, 2 runs (126 to 153 atoms): 149 to 435 s each on 16 vCPUs (Intel Xeon).", "RPBE single point on a slab in our DFT code, with a search for lower electronic states, 2 runs (126 to 153 atoms): 76 to 103 s each on 16 vCPUs (AMD EPYC).", "searches for saddles and their ends with a learned potential, and not DFT (153 atoms): 30 s on one shared H100.", "rev-vdW-DF2 force constants of an adsorbate by finite differences in our DFT code, 5 runs (153 atoms): 814 to 2,697 s each on 16 vCPUs (AMD EPYC, Intel Xeon)."]}